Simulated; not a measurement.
{"material": "amorphous Hf₆₁Ti₃₉ oxide", "family": "amorphous high-κ oxides", "design": {"base": "Hf", "second": "Ti", "second_percent": 39, "third": null, "third_percent": 0, "fourth": null, "fourth_percent": 0, "nitrogen": 0}, "nominal_atomic_percent": {"Hf": 20.33, "O": 66.67, "Ti": 13.0}, "method": "The learned potential PET-MAD-S 1.6 cooled 6 melts of about 100 atoms (starting temperature 4000 to 4400 K) at 87 to 97 K/ps, with its pressure corrected to DFT's, to 45% of their starting temperature, and then to 300 K in a few ps. r²SCAN+rVV10 then relaxed each glass's atoms and volume at 0 K. Springs kept the hot anions from pairing. So fast a quench leaves more disorder than a real glass has, and the composition may really crystallise or unmix. VASP then calculated the cells in r²SCAN+rVV10 at one k-point, without spin. A cell counts as relaxed if no force is over 0.15 eV/Å. A learned potential proposes how the ions follow a strain or a field, and directions in which it slides are pinned. That can leave one cell's modulus a fifth too high. The moduli are Voigt's averages, an upper bound. Neighbours are counted within 1.32 times the cation's usual distance to its three nearest anions, and their means are over the cations. The mean bond length averages each kind of bond's median. The formation energy is from the elements' crystals and molecules, whose runs had their own cutoff and k-meshes, with no correction. The electrons' responses are plain r²SCAN's. The spectrum is of independent electrons on a finer mesh, with the empty bands raised by HSE06's shift. Tauc's line is fitted where α is 30,000 to 200,000 per cm, and no gap is given where it ends well below the cells' lowest transitions. The index is at 633 nm, from ε∞ in a finite field, with that spectrum's dispersion.", "check_against_measurements": {"summary": "Against measurements on dense films and bulk glasses of oxides and oxynitrides, this method's mean error, and its root-mean-square error in a change, were: density 1% low and 5% (45 cases); Young's modulus 18% low and 21% (29 cases); index 1% high and 3% (34 cases); dielectric constant κ 3% low and 37% (76 cases); Tauc gap 13% low and 23% (31 cases, and 1 with no value). Over amorphous materials of all sorts, they were 1% high and 2% for 50 bond lengths, and 1% high and 13% for 53 coordination numbers. No formation energy or thermal conductivity was compared.", "properties": {"density": {"bar": "met", "least_change_taken_as_resolved": "12%"}, "Young's modulus": {"bar": "missed, with an error in a change of 21% (23% among films), against a bar of 11% and 64% for predicting no change", "least_change_taken_as_resolved": "26%"}, "refractive index": {"bar": "missed, with an error in a change of 4.1% among films, against a bar of 3.5% and 19% for predicting no change", "least_change_taken_as_resolved": "7%"}, "dielectric constant κ": {"bar": "missed, with an error in a change of 37% (45% among films), against a bar of 15% and 90% for predicting no change", "least_change_taken_as_resolved": "57%"}, "Tauc gap": {"bar": "missed, with an error in a change of 23%, against a bar of 9% and 39% for predicting no change", "least_change_taken_as_resolved": "26%"}, "mean bond length": {"bar": "missed, with an error in a change of 2.7% among films, against a bar of 2% and 22% for predicting no change", "least_change_taken_as_resolved": "4%"}, "mean coordination number": {"bar": "missed, with an error in a change of 13% (15% among films), against a bar of 10% and 69% for predicting no change", "least_change_taken_as_resolved": "17%"}}}, "density_g_per_cm3": {"mean": 7.487, "standard_error": 0.052, "cells": 6}, "youngs_modulus_gpa": {"mean": 146.082, "standard_error": 6.508, "cells": 5}, "refractive_index": {"mean": 2.224, "standard_error": 0.009, "cells": 4}, "static_dielectric_constant": {"mean": 22.838, "standard_error": 1.036, "cells": 4}, "tauc_gap_ev": {"mean": 4.309, "standard_error": 0.072, "cells": 4}, "mean_coordination": {"mean": 6.13, "standard_error": 0.033, "cells": 6}, "mean_bond_length_angstrom": {"mean": 2.046, "standard_error": 0.002, "cells": 6}, "formation_energy_ev_per_atom": {"mean": -3.566, "standard_error": 0.006, "cells": 6}, "reuss_lower_bound_on_youngs_modulus_gpa": 133.415, "neighbours": {"Hf": {"O": {"number": 6.541, "median_distance_angstrom": 2.111}}, "O": {"Hf": {"number": 1.995, "median_distance_angstrom": 2.111}, "Ti": {"number": 1.07, "median_distance_angstrom": 1.925}}, "Ti": {"O": {"number": 5.487, "median_distance_angstrom": 1.925}}}, "spectrum": {"note": "Near and below the gap it includes the defect states that so fast a quench leaves.", "photon_energy_ev": [3.3, 3.8, 4.3, 4.8, 5.3, 5.8, 6.3, 6.8, 7.3], "epsilon_2": [0.0, 0.0, 0.043, 0.633, 2.153, 3.381, 3.9, 4.133, 4.555]}, "notes_on_the_results": {"remarks": ["Cell 2 gave no elastic constants. They came out unstable, which this method's noise can cause.", "HSE06's highest filled and lowest empty levels at Γ, which may be a defect's, lie 4.11, 4.34, 4.37, 3.93 eV apart in the cells. It puts the six levels on each side of the gap 1.22 eV further apart, on average, than r²SCAN does.", "Tauc's line is fitted to the cells' mean r²SCAN spectrum of independent electrons, raised by that much, where α is 30,000 to 200,000 cm⁻¹. α first reaches 10,000 cm⁻¹ at 4.45 eV and 100,000 cm⁻¹ at 5.00 eV.", "The cells' own indices are 2.201, 2.243, 2.220, 2.231, and those cells' mean density is 7.524 g/cm³."]}, "run_times": ["melt and quench on the learned potential PET-MAD-S 1.6, 4 runs (99 to 102 atoms): 3,367 to 4,550 s each on 4 vCPUs (Intel Xeon).", "r²SCAN+rVV10 relaxation in VASP, 6 runs (99 to 102 atoms): 346 to 3,663 s each on 16 vCPUs (AMD EPYC, Intel Xeon).", "r²SCAN response to a field in VASP, 4 runs (99 to 102 atoms): 944 to 1,798 s each on 16 vCPUs (AMD EPYC, Intel Xeon).", "r²SCAN+rVV10 force constants in VASP, 4 runs (99 to 102 atoms): 706 to 1,982 s each on 16 vCPUs (AMD EPYC, Intel Xeon).", "r²SCAN+rVV10 elastic constants in VASP, 5 runs (99 to 102 atoms): 1,072 to 2,929 s each on 16 vCPUs (AMD EPYC, Intel Xeon).", "HSE06 levels in VASP, 4 runs (99 to 102 atoms): 196 to 317 s each on 16 vCPUs (AMD EPYC, Intel Xeon).", "r²SCAN optical spectrum in VASP, 4 runs (99 to 102 atoms): 543 to 970 s each on 16 vCPUs (AMD EPYC, Intel Xeon).", "melt and quench on the learned potential PET-MAD-S 1.6 (with VASP's single points, to correct its pressure), 2 runs (99 atoms): 9,377 to 10,310 s each on 4 vCPUs (AMD EPYC).", "r²SCAN+rVV10 elastic constants in VASP, with no result: 1,361 s on 16 vCPUs (AMD EPYC)."]}